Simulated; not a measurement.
{"formula": "Y2Ru2Ge", "space_group": "C2/c", "property": "relaxed structure and formation energy", "method": {"name": "r²SCAN", "program": "dft", "known_error": "On alloys and other crystals with few anions or none in our tests, it missed measured formation enthalpies by 0.05 eV per atom and volumes by 1.5% on average. Its competing phases and elements may have used any of our builds. Put on one zero, their energies agreed within 0.13 meV per atom in nine of ten, but about one magnetic run in fifty ended in another state."}, "notes": ["A learned potential took the relaxation's first steps, and DFT finished it. No distortion of lower symmetry was looked for, except any that an order of spins or orbitals brings, so the crystal may be unstable against one.", "The hull is built from a list of measured and predicted phases of these elements, in the same method. Most of those were relaxed by a learned potential and then loosely by DFT, which in a few left the potential's cell as it was.", "In our tests the cohesive energies of 22 transition metals missed by 0.4 eV per atom on average, and a compound carries its elements' errors in proportion.", "The states at the Fermi level are averaged over about 0.1 eV.", "The formation energy is relative to hcp Y (ferromagnetic in r²SCAN, unlike the real metal; the moments lower that metal by about 40 meV per Y atom), hcp Ru and diamond Ge.", "Our list of phases has no other structure of this formula, so none was compared."], "structure": {"cell": {"a": 9.867, "b": 5.462, "c": 7.679, "beta": 103.94}, "sites": [["Y", "8f", 0.1428, 0.1528, 0.1437], ["Ru", "8f", 0.1388, 0.3464, 0.511], ["Ge", "4e", 0, 0.6147, 0.25]], "relaxed_in": "r²SCAN", "before_relaxation": {"source": "a calculated one from the Alexandria database", "space_group": "C2/c", "cell": {"a": 9.954, "b": 5.502, "c": 7.698, "beta": 103.93}, "sites": [["Y", "8f", 0.1433, 0.1508, 0.1439], ["Ru", "8f", 0.1386, 0.3478, 0.5112], ["Ge", "4e", 0, 0.6147, 0.25]]}}, "values": {"formation_energy_eV_per_atom": -0.568, "energy_above_hull_meV_per_atom": 60, "cohesive_energy_eV_per_atom": 5.51, "band_gap_eV": 0.0, "states_at_fermi_level_per_eV_per_atom": 0.21, "unenhanced_sommerfeld_coefficient_mJ_per_K2_per_mol_of_atoms": 0.49, "density_g_per_cm3": 7.49, "volume_Å3_per_atom": 20.08, "magnetic_order": "none", "dimensions_of_bonding": 3, "is_polar": false, "nearest_neighbours_Å": {"Ru–Ru": 2.48, "Ru–Ge": 2.55, "Y–Ru": 2.91}, "neighbours": {"Y": "6 Ru at 2.91 to 3.18 Å, 4 Ge at 3.09 to 3.44 Å and 5 Y at 3.55 to 3.60 Å", "Ru": "2 Ru at 2.48 and 3.18 Å, 2 Ge at 2.55 and 2.59 Å and 6 Y at 2.91 to 3.18 Å", "Ge": "4 Ru (2 at 2.55 and 2 at 2.59 Å) and 8 Y at 3.09 to 3.44 Å"}, "lowest_mixture_of_other_formulas": [{"formula": "YRu2", "space_group": "P6_3/mmc", "share_of_atoms": 0.48, "formation_energy_eV_per_atom": -0.314, "structure_is_from": "the Materials Project"}, {"formula": "Y4Ge3", "space_group": "I-43d", "share_of_atoms": 0.28, "formation_energy_eV_per_atom": -1.013, "structure_is_by_analogy": true}, {"formula": "YRuGe", "space_group": "I4/mmm", "share_of_atoms": 0.24, "formation_energy_eV_per_atom": -0.809, "structure_is_from": "OQMD"}], "energy_above_that_mixture_meV_per_atom": 60}, "notes_on_the_results": {"notes": ["No lower state came from starting with parallel spins.", "It has no gap, as the valence and conduction bands overlap, by at least 0.39 eV."]}, "run_times": {"relaxation_and_ground_state": ["The learned potential PET-MAD, first guess at the structure, which DFT may not use (10 atoms): 9 s on 4 vCPUs (AMD EPYC).", "r²SCAN single point, 2 runs (10 atoms): 12 s (192 k-points, light settings) and 18 s (48 k-points, spin-polarised) on 4 vCPUs (AMD EPYC).", "r²SCAN single point, 3 runs (10 atoms): from 10 s to 12 s (both of those: 192 k-points, spin-polarised, light settings) on 16 vCPUs (AMD EPYC), summing to 33 s.", "r²SCAN relaxation (10 atoms, 200 k-points, 8 steps): 17 s on 16 vCPUs (AMD EPYC).", "r²SCAN single point with band energies, 2 runs (10 atoms, 200 k-points): 16 s (bands at 320 k-points) and 30 s (bands at 1,016 k-points) on 16 vCPUs (AMD EPYC).", "r²SCAN single point with band energies (10 atoms, 200 k-points, bands at 27 k-points): 20 s on 4 vCPUs (AMD EPYC).", "Together these used 30 vCPU-minutes."]}}